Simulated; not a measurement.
{"formula": "Ba3Ti4Ta4O21", "space_group": "C2/c", "property": "electric field gradients and quadrupole couplings", "method": {"name": "r²SCAN", "program": "dft", "known_error": "In our tests on 74 crystals, 83 quadrupole couplings of various elements lay typically 10% from the measured ones, and within 25% four times in five, though small ones can be far off."}, "notes": ["The gradients are for atoms at rest. Vzz is the tensor's principal value of largest size. A coupling is the size of eQVzz/h, for the isotope's tabulated quadrupole moment Q (Stone, IAEA, INDC(NDS)-0833, 2021). A site's number counts its element's sites in the structure's order.", "Spin–orbit coupling is left out, which can move the gradients at and beside Ta. In our tests it moved some heavy elements' by next to nothing, and Bi's in Bi₂Se₃ by over half.", "The remaining notes are on the crystal's structure and ground state.", "The gap in r²SCAN is typically 20 to 30% too narrow, by our tests."], "caution": "Some of these results are doubtful; see the notes after them.", "values": {"sites": {"Ba1": {"Vzz_1e21_V_per_m2": 8.49, "asymmetry": 0.42, "isotope": "137Ba", "quadrupole_coupling_size_MHz": 48.4, "highest_NQR_line_MHz": 24.9}, "Ba2": {"Vzz_1e21_V_per_m2": 8.76, "asymmetry": 0.35, "isotope": "137Ba", "quadrupole_coupling_size_MHz": 50.0, "highest_NQR_line_MHz": 25.5}, "Ti1": {"Vzz_1e21_V_per_m2": -1.76, "asymmetry": 0.62, "Vzz_axis": "along c (towards a neighbouring O)", "isotope": "49Ti", "quadrupole_coupling_size_MHz": 10.5, "highest_NQR_line_MHz": 2.17}, "Ti2": {"Vzz_1e21_V_per_m2": 1.51, "asymmetry": 0.91, "Vzz_axis": "at 73° to its shortest bond (to O)", "isotope": "49Ti", "quadrupole_coupling_size_MHz": 9.0, "highest_NQR_line_MHz": 1.76}, "Ta1": {"Vzz_1e21_V_per_m2": 13.6, "asymmetry": 0.63, "isotope": "181Ta", "quadrupole_coupling_size_MHz": 1045, "highest_NQR_line_MHz": 214}, "Ta2": {"Vzz_1e21_V_per_m2": -6.85, "asymmetry": 0.27, "isotope": "181Ta", "quadrupole_coupling_size_MHz": 525, "highest_NQR_line_MHz": 112}, "O1": {"Vzz_1e21_V_per_m2": -1.96, "asymmetry": 0.51, "isotope": "17O", "quadrupole_coupling_size_MHz": 1.21, "highest_NQR_line_MHz": 0.348}, "O2": {"Vzz_1e21_V_per_m2": -1.85, "asymmetry": 0.95, "isotope": "17O", "quadrupole_coupling_size_MHz": 1.15, "highest_NQR_line_MHz": 0.306}, "O3": {"Vzz_1e21_V_per_m2": -1.88, "asymmetry": 0.78, "isotope": "17O", "quadrupole_coupling_size_MHz": 1.16, "highest_NQR_line_MHz": 0.318}, "O4": {"Vzz_1e21_V_per_m2": -1.61, "asymmetry": 0.74, "isotope": "17O", "quadrupole_coupling_size_MHz": 0.999, "highest_NQR_line_MHz": 0.276}, "O5": {"Vzz_1e21_V_per_m2": -2.02, "asymmetry": 0.87, "isotope": "17O", "quadrupole_coupling_size_MHz": 1.25, "highest_NQR_line_MHz": 0.339}, "O6": {"Vzz_1e21_V_per_m2": 2.33, "asymmetry": 0.27, "isotope": "17O", "quadrupole_coupling_size_MHz": 1.44, "highest_NQR_line_MHz": 0.427}, "O7": {"Vzz_1e21_V_per_m2": -2.26, "asymmetry": 0.57, "isotope": "17O", "quadrupole_coupling_size_MHz": 1.4, "highest_NQR_line_MHz": 0.397}, "O8": {"Vzz_1e21_V_per_m2": -1.86, "asymmetry": 0.59, "isotope": "17O", "quadrupole_coupling_size_MHz": 1.15, "highest_NQR_line_MHz": 0.327}, "O9": {"Vzz_1e21_V_per_m2": -2.35, "asymmetry": 0.58, "isotope": "17O", "quadrupole_coupling_size_MHz": 1.45, "highest_NQR_line_MHz": 0.413}, "O10": {"Vzz_1e21_V_per_m2": -2.01, "asymmetry": 0.58, "isotope": "17O", "quadrupole_coupling_size_MHz": 1.25, "highest_NQR_line_MHz": 0.353}, "O11": {"Vzz_1e21_V_per_m2": -2.24, "asymmetry": 0.52, "isotope": "17O", "quadrupole_coupling_size_MHz": 1.39, "highest_NQR_line_MHz": 0.397}}}, "structure": {"cell": {"a": 15.644, "b": 9.068, "c": 11.791, "beta": 90.06}, "sites": [["Ba", "4e", 0, 0.0904, 0.25], ["Ba", "8f", 0.2, 0.2953, 0.7503], ["Ti", "8f", -0.0001, 0.2536, 0.9038], ["Ti", "8f", 0.1228, 0.3751, 0.4067], ["Ta", "8f", 0.1194, 0.3785, 0.0931], ["Ta", "8f", 0.1657, 0.0042, 0.4997], ["O", "4e", 0, 0.7093, 0.25], ["O", "8f", -0.0002, 0.2946, 0.4263], ["O", "8f", 0.0833, 0.1029, 0.902], ["O", "8f", 0.0857, 0.1044, 0.6019], ["O", "8f", 0.1013, 0.3991, 0.5732], ["O", "8f", 0.101, 0.3982, 0.9253], ["O", "8f", 0.1008, 0.3993, 0.2519], ["O", "8f", 0.1557, 0.1744, 0.3976], ["O", "8f", 0.1579, 0.1739, 0.1011], ["O", "8f", 0.2395, 0.426, 0.4023], ["O", "8f", 0.2413, 0.4272, 0.1013]], "relaxed_in": "r²SCAN", "starting_structure": "a calculated one from the Materials Project"}, "ground_state": {"method": "r²SCAN", "program": "dft", "energy_above_hull_meV_per_atom": 0, "magnetic_order": "none"}, "notes_on_the_results": {"notes": ["Where the asymmetry is near 1, Vzz's sign and axis say little."]}, "run_times": {"this_property": ["r²SCAN single point with electric field gradients (64 atoms, 48 k-points): 48 s on 16 vCPUs (Intel Xeon)."]}}